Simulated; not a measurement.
{"formula": "Tl2Ag2ZrSe4", "space_group": "C2/m", "property": "spin–orbit splittings at the band edges", "method": {"name": "r²SCAN with spin–orbit coupling", "program": "dft", "known_error": "In our tests on 11 semiconductors with no atom heavier than tellurium, r²SCAN's split-off energies were typically 5% under the measured ones (in Carrier and Wei, arXiv:cond-mat/0403409), while its gaps are usually too narrow, and its spin splittings have had only one test against measurement (Sakano et al., arXiv:1205.3005)."}, "notes": ["The bands, and so the gap, were made self-consistent with spin–orbit coupling, with no atom moved.", "The crystal has an inversion, which with time reversal keeps every level twofold, so no band's spins are split.", "Coordinates of k are in the reciprocal axes of the conventional cell.", "The remaining notes are on the crystal's structure and ground state.", "r²SCAN+rVV10 puts Cu's and Ag's filled d levels too high, so such a compound's gap is typically 0.6 to 1.1 eV too narrow, and can close."], "structure": {"cell": {"a": 15.23, "b": 4.007, "c": 7.853, "beta": 111.12}, "sites": [["Tl", "4i", 0.1391, 0, 0.5794], ["Ag", "4i", 0.3197, 0, 0.0308], ["Zr", "2a", 0, 0, 0], ["Se", "4i", 0.1899, 0, 0.2047], ["Se", "4i", 0.4961, 0, 0.2361]], "relaxed_in": "r²SCAN+rVV10", "starting_structure": "a calculated one from the Alexandria database"}, "values": {"r²SCAN_gap_without_the_coupling_eV": 0.6, "r²SCAN_gap_with_the_coupling_eV": 0.58, "valence_top_at": "zone-boundary point k = (1, 0, 0)", "conduction_bottom_at": "Γ", "valence_spin_splitting_meV": 0, "valence_spin_splitting_coefficient_α_eV_Å": 0, "conduction_spin_splitting_meV": 0, "conduction_spin_splitting_coefficient_α_eV_Å": 0}, "ground_state": {"method": "r²SCAN+rVV10", "program": "dft", "energy_above_hull_meV_per_atom": 18, "magnetic_order": "none"}, "notes_on_the_results": {"notes": ["Without the coupling, neither edge is a threefold level that lies clear of the other bands, so no split-off energy is given."]}, "run_times": {"this_property": ["r²SCAN single point, 2 runs (9 atoms): 10 s (48 k-points) and 22 s (200 k-points) on 4 vCPUs (Intel Xeon).", "r²SCAN single point with band energies (9 atoms, 108 k-points, bands at 178 k-points): 8 s on 16 vCPUs (AMD EPYC).", "r²SCAN single point with band energies (9 atoms, 108 k-points, bands at 35 k-points): 19 s on 4 vCPUs (Intel Xeon).", "r²SCAN+SOC single point with band energies (9 atoms, 80 k-points, with a search for the band edges over many further k-points): 68 s on 16 vCPUs (AMD EPYC).", "Together these used 24 vCPU-minutes."]}}